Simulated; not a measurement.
{"formula": "Rb3HgNi2F9", "space_group": "P-3m1", "property": "orbital make-up of the electronic states", "method": {"name": "r²SCAN+U (U = 2.4 eV on Ni), with Löwdin's projections of the states", "program": "our DFT code", "known_error": "In our tests on eleven compounds of Cr to Ni, VASP's U, which acts on other orbitals than our DFT code's, gave the d states 1 to 9 points more of the valence edge, in one made the lowest empty state another band's, and moved the d states' centre up by up to 0.4 eV and the anion's p down by up to 0.6 in the five where those were compared, while another choice of orbitals often changes a share by 10 to 60% of itself."}, "notes": ["Our DFT code projects the states on free atoms' orbitals, made orthogonal by Löwdin's method, and our own script averages over energy, so counts and shares are approximate.", "A shell's centre is the mean energy of the middle 80% of its filled states, over all its element's atoms, and its marks are the means around their 10% and 90% points. Its count includes its share of the bonds, so a formally empty shell has one too.", "What a shell has below the lowest energy that is counted, as in the 2s bands of N, O and F, is left out, so its count can be short.", "Energies are from the valence-band top, and states are counted down to −12 eV, or −17 for Rb 4p and Hg 5d. A shell may have gaps between its marks, so its centre is a mean and needn't be a level. Weight in a distant band can pull a mark far out, and the centre too.", "The U lowers the filled states of the shell that it acts on and raises the empty ones, so these figures depend on its size.", "The shares of the highest filled and the lowest empty state are means over any states that are degenerate with them. Those within 0.3 eV can differ, since a flatter band nearby can outweigh that state.", "These states are calculated without spin–orbit coupling, which would split Hg 5d and Rb 4p.", "The remaining notes are on the crystal's structure and ground state.", "In our tests on five chlorides and bromides, the gap in r²SCAN with a U was up to 1.5 eV too narrow. We have tested no fluoride, whose gap may be several eV too narrow.", "r²SCAN+U can choose the wrong magnetic order, or give one to a crystal that really has none."], "caution": "Some of these results are doubtful; see the notes after them.", "structure": {"cell": {"a": 5.948, "c": 7.353}, "sites": [["Rb", "1a", 0, 0, 0], ["Rb", "2d", "1/3", "2/3", 0.3297], ["Hg", "1b", 0, 0, 0.5], ["Ni", "2d", "1/3", "2/3", 0.8482], ["F", "3e", 0.5, 0, 0], ["F", "6i", 0.1773, 0.8227, 0.6857]], "relaxed_in": "r²SCAN+U (U = 2.4 eV on Ni)", "starting_structure": "a calculated one from the Alexandria database"}, "values": {"filled_shells": {"Rb 4p": {"electrons_per_atom": 6.0, "centre_eV": -7.85, "lower_mark_eV": -8.0, "upper_mark_eV": -7.4}, "Hg 5d": {"electrons_per_atom": 9.9, "centre_eV": -4.07, "lower_mark_eV": -5.6, "upper_mark_eV": -1.2}, "Ni 3d": {"electrons_per_atom": 8.1, "centre_eV": -1.58, "lower_mark_eV": -4.3, "upper_mark_eV": -0.2}, "F 2p": {"electrons_per_atom": 5.8, "centre_eV": -2.39, "lower_mark_eV": -4.6, "upper_mark_eV": -0.9}}, "shares_within_0.3_eV_of_the_valence_band_top_percent": {"Ni 3d": 61, "F 2p": 34, "Hg 5d": 4, "the rest": 1}, "shares_within_0.3_eV_of_the_conduction_band_bottom_percent": {"F 2p": 14, "Ni 3d": 1, "the rest": 85}, "shares_of_the_highest_filled_state_percent": {"F 2p": 59, "Ni 3d": 24, "Hg 5d": 15, "the rest": 1}, "shares_of_the_lowest_empty_state_percent": {"F 2p": 10, "the rest": 90}}, "ground_state": {"method": "r²SCAN+U", "program": "our DFT code", "energy_above_hull_meV_per_atom": 2, "magnetic_order": "antiferromagnetic"}, "notes_on_the_results": {"notes": ["The highest energy at which Rb 4p holds most of the states is −7.55 eV, and the next band begins 1.80 eV above that.", "The rest of the states lies in shells that aren't named, such as most elements' outer s, or in no orbital, as between the atoms. At the conduction-band bottom it is so large that the named shells are a poor description. Most metals' empty p shells aren't projected on, so their neighbours' counts and shares take in part of that weight."]}, "run_times": {"this_property": ["Our DFT code, r²SCAN+U single point with density of states (15 atoms, 100 k-points, 968-point k-mesh for the density of states, spin-polarised): 30 s on 16 vCPUs (AMD EPYC)."]}}